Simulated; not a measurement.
{"formula": "TlY2F7", "space_group": "Cmmm", "property": "relaxed structure and formation energy", "method": {"name": "r²SCAN", "program": "our DFT code", "known_error": "On oxides and halides in our tests, it missed measured formation enthalpies by 0.07 eV per atom and volumes by 1% on average. Its competing phases and elements may have used any of our builds. Put on one zero, their energies agreed within 0.13 meV per atom in nine of ten, but about one magnetic run in fifty ended in another state."}, "notes": ["A learned potential took the relaxation's first steps, and DFT finished it. No distortion of lower symmetry was looked for, except any that an order of spins or orbitals brings, so the crystal may be unstable against one.", "The values with spin–orbit coupling rest on a further run, with no atom moved. All the others leave it out. In our tests on six compounds, our DFT code and VASP differed by 0.01 eV per atom on average in the coupling's effect on the formation energy.", "The hull is built from a list of measured and predicted phases of these elements, in the same method. Most of those were relaxed by a learned potential and then loosely by DFT, which in a few left the potential's cell as it was.", "In our tests the cohesive energies of 22 transition metals missed by 0.4 eV per atom on average, and a compound carries its elements' errors in proportion.", "Without spin–orbit coupling, which lowers free atoms of Tl, Pb, Bi and Po, the cohesive energy is too high.", "A label such as F1 counts that element's sites, in the structure's order.", "Our list of phases has no other structure of this formula, so none was compared.", "The gap of a halide in r²SCAN is typically 25 to 35% too narrow, by our tests.", "With spin–orbit coupling a gap in r²SCAN is usually too narrow, so it needn't be nearer the real one than the gap without."], "structure": {"cell": {"a": 7.008, "b": 11.289, "c": 4.347}, "sites": [["Tl", "2a", 0, 0, 0], ["Y", "4j", 0, 0.3067, 0.5], ["F", "2c", 0.5, 0, 0.5], ["F", "4i", 0, 0.2925, 0], ["F", "8q", 0.1891, 0.1446, 0.5]], "relaxed_in": "r²SCAN", "before_relaxation": {"source": "a calculated one, made by putting other elements into a structure from the Materials Project or the Crystallography Open Database and relaxing it with the learned potential PET-OMat", "space_group": "Cmmm", "cell": {"a": 7.092, "b": 11.44, "c": 4.377}, "sites": [["Tl", "2a", 0, 0, 0], ["Y", "4j", 0, 0.3074, 0.5], ["F", "2c", 0.5, 0, 0.5], ["F", "4i", 0, 0.2971, 0], ["F", "8q", 0.189, 0.1461, 0.5]]}}, "values": {"formation_energy_eV_per_atom": -3.944, "energy_above_hull_meV_per_atom": 37, "cohesive_energy_eV_per_atom": 5.59, "band_gap_eV": 5.82, "gap_is_direct": false, "least_direct_gap_eV": 6.02, "density_g_per_cm3": 4.97, "volume_Å3_per_atom": 17.2, "magnetic_order": "none", "formation_energy_with_spin_orbit_eV_per_atom": -3.923, "band_gap_with_spin_orbit_eV": 5.52, "least_direct_gap_with_spin_orbit_eV": 5.72, "dimensions_of_bonding": 3, "is_polar": false, "nearest_neighbours_Å": {"Y–F": 2.18, "Tl–F": 3.02}, "neighbours": {"Tl": "10 F (8 at 3.02 and 2 at 3.30 Å)", "Y": "7 F (3 at 2.18, 2 at 2.25 and 2 at 2.26 Å) [YF₇ pentagonal bipyramid]", "F1": "2 Y at 2.18 Å (180° apart)", "F2": "2 Y at 2.18 Å (172° apart) and 1 Tl at 3.30 Å", "F3": "2 Y at 2.25 and 2.26 Å (112° apart) and 2 Tl at 3.02 Å"}, "shortest_distances_of_other_pairs_Å": {"Y–Y": 3.73}, "lowest_mixture_of_other_formulas": [{"formula": "TlY3F10", "space_group": "P6_3mc", "share_of_atoms": 0.933, "formation_energy_eV_per_atom": -4.131, "structure_is_from": "the Materials Project"}, {"formula": "TlF", "space_group": "Pbcm", "share_of_atoms": 0.067, "formation_energy_eV_per_atom": -1.882, "structure_is_from": "the Materials Project"}], "energy_above_that_mixture_meV_per_atom": 37}, "notes_on_the_results": {"notes": ["Through its 10 F, Tl shares faces with 2 Tl and 4 Y, and corners with 8 Y. Through its 7 F, Y shares faces with 2 Tl, edges with 2 Y, and corners with 4 Tl and 3 Y.", "The formation energy is relative to hcp Tl, hcp Y (ferromagnetic in r²SCAN, unlike the real metal; the moments lower that metal by about 40 meV per Y atom) and F₂ molecules.", "The relaxed crystal is itself among the listed phases, one from OQMD.", "No moments survive from a start with parallel spins.", "The band gap is indirect, from the zone-boundary point k = (0, 1, 0.5) to the zone-boundary point k = (0.5, 0.5, 0). The least direct gap lies at the zone-boundary point k = (0.5, 0.5, 0). Here k is in the reciprocal axes of the conventional cell."]}, "run_times": {"relaxation_and_ground_state": ["The learned potential PET-MAD, first guess at the structure, which DFT may not use (10 atoms): 18 s on 4 vCPUs (AMD EPYC).", "Our DFT code, r²SCAN single point, 2 runs (10 atoms): 5 s (45 k-points) and 11 s (48 k-points, spin-polarised) on 4 vCPUs (Intel Xeon).", "Our DFT code, r²SCAN relaxation (10 atoms, 48 k-points, 6 steps): 8 s on 16 vCPUs (Intel Xeon).", "Our DFT code, r²SCAN relaxation (10 atoms, 252 k-points, 2 steps): 8 s on 4 vCPUs (Intel Xeon 6975P-C).", "Our DFT code, r²SCAN single point with band energies, 2 runs (10 atoms, 48 k-points): 8 s (bands at 79 k-points) and 9 s (bands at 49 k-points) on 4 vCPUs (Intel Xeon 6975P-C).", "Our DFT code, r²SCAN+SOC single point with band energies, 2 runs (10 atoms, 45 k-points): 11 s (bands at 12 k-points) and 26 s (with a search for the band edges over many further k-points) on 4 vCPUs (Intel Xeon).", "Together these used 8.5 vCPU-minutes."]}}